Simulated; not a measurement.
{"formula": "La5Ga2Sb", "space_group": "I4/mcm", "property": "a calculation that gave no result", "of": {"calculation": "magnetocrystalline anisotropy", "settings": {"functional": "r2SCAN", "self-consistent": false}}, "method": {"name": "magnetocrystalline anisotropy, for the crystal as relaxed in r²SCAN", "program": "dft"}, "notes": ["The remaining notes are on the crystal's structure and ground state.", "r²SCAN can give a metal moments that are too large, or that the real one lacks, and can choose the wrong order."], "structure": {"cell": {"a": 8.473, "c": 13.788}, "sites": [["La", "4c", 0, 0, 0], ["La", "16l", 0.1657, 0.6657, 0.1453], ["Ga", "8h", 0.3731, 0.8731, 0], ["Sb", "4a", 0, 0, 0.25]], "relaxed_in": "r²SCAN", "starting_structure": "a calculated one from the Alexandria database"}, "ground_state": {"method": "r²SCAN", "program": "dft", "energy_above_hull_meV_per_atom": 9, "magnetic_order": "ferromagnetic"}, "notes_on_the_results": {"notes": ["The anisotropy is not settled, since the spins' response to spin–orbit coupling could not be solved."]}, "run_times": {"this_calculation": ["r²SCAN single point with force-theorem magnetic anisotropy, stopped by an error, 2 runs (16 atoms, 75 k-points, spin-polarised): 2.7 to 4.5 min each on 16 vCPUs (Intel Xeon)."]}}